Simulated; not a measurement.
{"formula": "PbLa3VO8", "space_group": "Cmcm", "property": "lattice thermal conductivity", "of": {"temperature_K": 300}, "method": {"name": "the phonons' Boltzmann equation with three-phonon, four-phonon and isotope scattering, and wave-like tunnelling between branches, on forces from r²SCAN", "program": "The DFT code, phono3py 4.13 and FourPhonon 1.3, with our own scripts for the force constants", "known_error": "In our test of r²SCAN near 300 K on 44 crystals that are bonded in three dimensions, it lay typically 13% above single crystals' measured values and 50% above polycrystals', and one in ten was off by a factor of 2."}, "notes": ["The conductivity is a mean over directions, for the perfect lattice as it is at 0 K, whether or not that survives to this temperature.", "The force constants were fitted to the forces in 54 randomly displaced supercells, with Born charges found by perturbation theory with r²SCAN.", "The strongest bonds set the cubic forces' share, which says little of a loosely held atom.", "The carriers' medians are weighted by the heat that each mode carries, and that of the free path needn't be the product of the other two. These medians follow whichever modes still carry the heat, so more scattering can raise them.", "The carriers' speed along a direction is only its part that way, and the figures that name no direction are of the mean.", "Branches are counted from the lowest at each wavevector.", "The phonons' mesh has 210 wavevectors, and a listed mode's share of the heat is that of all its equivalent wavevectors together. The modes nearest Γ also stand for the longer waves that the mesh misses, so their shares, and those of the lowest frequencies, depend on the mesh.", "Tunnelling between branches is in the conductivity, and is left out of the shares of the heat and of the medians.", "An element's sites are numbered in the order in which the structure lists them.", "Wavevectors q are in the reciprocal axes of the conventional cell. After ≡ comes the shortest equivalent one.", "The vibrations are calculated without spin–orbit coupling, which can shift them with such heavy atoms.", "The remaining notes are on the crystal's structure and ground state.", "In our tests on thirteen oxides of pentavalent V, the gap in r²SCAN was from 13% narrower than the measured one to 30% wider, and more often wider."], "values": {"conductivity_W_per_m_K": 2.3, "conductivity_by_axis_W_per_m_K": {"a": 3.1, "b": 1.2, "c": 2.5}, "isotopically_pure_conductivity_W_per_m_K": 2.3, "conductivity_in_100_nm_grains_W_per_m_K": 1.9, "conductivity_by_axis_within_one_100_nm_grain_W_per_m_K": {"a": 2.4, "b": 0.97, "c": 2.2}, "frequency_below_which_heat_is_carried_in_100_nm_grains_cm-1": {"50%": 64, "90%": 356}, "percent_of_heat_by_the_lowest_three_branches_in_100_nm_grains": 48, "lattice_thermal_diffusivity_mm2_per_s": 1.1, "isochoric_heat_capacity_MJ_per_m3_K": 2.11, "heat_carriers": {"median_free_path_nm": 13, "median_speed_km_per_s": 2.1, "median_lifetime_ps": 6.4, "percent_of_heat_capacity_that_carries_half_the_heat": 1.2}, "heat_carriers_along_the_best_direction": {"median_speed_km_per_s": 1.8, "median_lifetime_ps": 7.1, "percent_of_heat_capacity_that_carries_half_the_heat": 0.6}, "heat_carriers_along_the_worst_direction": {"median_speed_km_per_s": 1.6, "median_lifetime_ps": 13, "percent_of_heat_capacity_that_carries_half_the_heat": 0.16}, "frequency_below_which_heat_is_carried_cm-1": {"50%": 47, "90%": 316}, "percent_of_heat_by_frequency_cm-1": {"0 to 50": 52, "50 to 100": 21, "100 to 150": 10, "150 to 200": 3, "200 to 250": 0, "250 to 300": 3, "300 to 350": 3, "350 to 400": 2, "400 to 450": 2, "over 450": 5}, "percent_of_heat_by_branch": {"1": 18, "2": 21, "3": 20, "4": 2, "5": 2, "6": 3, "7 to 78": 35}, "modes_that_carry_the_most_heat": [{"branch": 3, "at": "q = (1/7, 0, 0)", "equivalent_wavevectors": 2, "frequency_cm-1": 42, "speed_km_per_s": 4.8, "lifetime_ps": 29, "percent_of_heat": 6.8}, {"branch": 3, "at": "q = (1/7, 1/3, 0)", "equivalent_wavevectors": 4, "frequency_cm-1": 47, "speed_km_per_s": 4.2, "lifetime_ps": 13, "percent_of_heat": 3.8}, {"branch": 2, "at": "q = (0, 0, 1/5)", "equivalent_wavevectors": 2, "frequency_cm-1": 22, "speed_km_per_s": 2.5, "lifetime_ps": 38, "percent_of_heat": 2.6}, {"branch": 2, "at": "q = (1/7, 0, 0)", "equivalent_wavevectors": 2, "frequency_cm-1": 21, "speed_km_per_s": 2.5, "lifetime_ps": 39, "percent_of_heat": 2.5}, {"branch": 2, "at": "q = (0, 1/3, 0)", "equivalent_wavevectors": 2, "frequency_cm-1": 14, "speed_km_per_s": 2.3, "lifetime_ps": 64, "percent_of_heat": 2.3}, {"branch": 3, "at": "q = (0, 1/3, 0)", "equivalent_wavevectors": 2, "frequency_cm-1": 28, "speed_km_per_s": 4.3, "lifetime_ps": 17, "percent_of_heat": 2.1}, {"branch": 2, "at": "q = (0, 1/3, 1/5)", "equivalent_wavevectors": 4, "frequency_cm-1": 26, "speed_km_per_s": 2.3, "lifetime_ps": 24, "percent_of_heat": 2.1}, {"branch": 1, "at": "q = (1/7, 1/3, 0)", "equivalent_wavevectors": 4, "frequency_cm-1": 23, "speed_km_per_s": 2.3, "lifetime_ps": 22, "percent_of_heat": 1.8}], "heat_capacity_weighted_anharmonic_linewidth_percent_of_frequency": 2.7, "cubic_forces_at_classical_thermal_displacements_percent_of_harmonic": 16, "four_phonon_percent_of_heat_carrying_phonons_scattering": 11, "tunnelling_percent_of_conductivity": 17}, "structure": {"cell": {"a": 5.879, "b": 17.956, "c": 7.913}, "sites": [["Pb", "4c", 0, 0.2103, 0.25], ["La", "4c", 0, 0.0067, 0.25], ["La", "8f", 0, 0.3954, 0.5115], ["V", "4c", 0, 0.8133, 0.25], ["O", "8e", 0.2577, 0, 0], ["O", "8f", 0, 0.2404, 0.5742], ["O", "8g", 0.234, 0.8727, 0.25], ["O", "8g", 0.2479, 0.118, 0.25]], "relaxed_in": "r²SCAN", "starting_structure": "a measured one from the Crystallography Open Database"}, "ground_state": {"method": "r²SCAN", "program": "dft", "energy_above_hull_meV_per_atom": 0, "magnetic_order": "none"}, "notes_on_the_results": {"notes": ["The conductivity would be 12% higher without four-phonon scattering, and unchanged in the relaxation-time approximation.", "Our own correction for the longest sound waves, which phono3py's mesh samples poorly, gives 13% of the conductivity.", "The grains' walls are taken to scatter every phonon. The conductivity in grains includes 0.39 W/(m K) of tunnelling, which was calculated again with the walls' scattering added to the modes' widths. The values by axis within one grain include tunnelling.", "Tunnelling isn't calculated again for the mean values without four-phonon scattering and with one isotope of each element, but is held at 0.39 W/(m K).", "By the fitted force constants, the lowest optical mode at Γ is 57 cm⁻¹, moving the atoms mostly along c, with 82% of its kinetic energy on Pb; and the lowest mode of the waves that double the cell, at the zone-boundary point q = (1, 0, 0) ≡ (0, 1, 0), is 20 cm⁻¹, moving the atoms mostly along c, with 61% of its kinetic energy on La (37% on La2 and 24% on La1), 21% on Pb and 15% on O. Under 40 cm⁻¹ the fit can be off by tens of cm⁻¹, and can hide a weak instability. A mode can be low because its atoms are heavy, so these shares needn't show which atom is held most loosely.", "A separate calculation of its harmonic spectrum, by frozen waves, found no imaginary mode at its own wavevectors."]}, "run_times": {"this_property": ["Drawing of randomly displaced supercells: 3 s on 4 vCPUs (AMD EPYC).", "r²SCAN single point, 54 runs: from 9 s (78 atoms, 3 k-points) to 46 s (130 atoms, 6 k-points) on 16 vCPUs (AMD EPYC), summing to 20 min.", "r²SCAN single point, 4 runs (78 atoms, 2 k-points): 24 to 31 s each on 4 vCPUs (AMD EPYC), summing to 1.9 min.", "r²SCAN DFPT permittivity and Born charges with their ground state (26 atoms, 24 k-points, further k-points of its own for the field's response): 32 s on 16 vCPUs (AMD EPYC).", "phono3py and FourPhonon, phonon Boltzmann transport with three-phonon scattering and randomly sampled four-phonon processes, after a fit of force constants to given forces (26 atoms, 210 three-phonon q-points): 3.9 min on 16 vCPUs (AMD EPYC).", "Together these used 6.7 vCPU-hours."]}}